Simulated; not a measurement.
{"material": "amorphous Hf₅₈Al₄₂ oxide", "family": "amorphous high-κ oxides", "design": {"base": "Al", "second": "Hf", "second_percent": 58, "third": null, "third_percent": 0, "fourth": null, "fourth_percent": 0, "nitrogen": 0}, "nominal_atomic_percent": {"Al": 15.05, "Hf": 20.79, "O": 64.16}, "method": "One cell of this glass, which learned potentials quenched from the melt and DFT then relaxed. One cell's values scatter about the glass's. Springs kept the hot anions from pairing. So fast a quench leaves more disorder than a real glass has, and the composition may really crystallise or unmix. VASP then calculated the cells in r²SCAN+rVV10 at one k-point, without spin. A cell counts as relaxed if no force is over 0.15 eV/Å. A learned potential proposes how the ions follow a strain or a field, and directions in which it slides are pinned. That can leave one cell's modulus a fifth too high. The moduli are Voigt's averages, an upper bound. Neighbours are counted within 1.32 times the cation's usual distance to its three nearest anions, and their means are over the cations. The mean bond length averages each kind of bond's median. The formation energy is from the elements' crystals and molecules, whose runs had their own cutoff and k-meshes, with no correction. The electrons' responses are plain r²SCAN's. The spectrum is of independent electrons on a finer mesh, with the empty bands raised by HSE06's shift. Tauc's line is fitted where α is 30,000 to 200,000 per cm, and no gap is given where it ends well below the cells' lowest transitions. The index is at 633 nm, from ε∞ in a finite field, with that spectrum's dispersion.", "check_against_measurements": {"summary": "Against measurements on dense films and bulk glasses of oxides and oxynitrides, this method's mean error, and its root-mean-square error in a change, were: density 1% low and 5% (45 cases); Young's modulus 18% low and 21% (29 cases); index 1% high and 3% (34 cases); dielectric constant κ 3% low and 37% (76 cases); Tauc gap 13% low and 23% (31 cases, and 1 with no value). Over amorphous materials of all sorts, they were 1% high and 2% for 50 bond lengths, and 1% high and 13% for 53 coordination numbers. No formation energy or thermal conductivity was compared.", "properties": {"density": {"bar": "met", "least_change_taken_as_resolved": "12%"}, "Young's modulus": {"bar": "missed, with an error in a change of 21% (23% among films), against a bar of 11% and 64% for predicting no change", "least_change_taken_as_resolved": "26%"}, "refractive index": {"bar": "missed, with an error in a change of 4.1% among films, against a bar of 3.5% and 19% for predicting no change", "least_change_taken_as_resolved": "7%"}, "dielectric constant κ": {"bar": "missed, with an error in a change of 37% (45% among films), against a bar of 15% and 90% for predicting no change", "least_change_taken_as_resolved": "57%"}, "Tauc gap": {"bar": "missed, with an error in a change of 23%, against a bar of 9% and 39% for predicting no change", "least_change_taken_as_resolved": "26%"}, "mean bond length": {"bar": "missed, with an error in a change of 2.7% among films, against a bar of 2% and 22% for predicting no change", "least_change_taken_as_resolved": "4%"}, "mean coordination number": {"bar": "missed, with an error in a change of 13% (15% among films), against a bar of 10% and 69% for predicting no change", "least_change_taken_as_resolved": "17%"}}}, "atoms_in_the_cell": {"Al": 16, "Hf": 21, "O": 66}, "density_g_per_cm3": 7.462, "youngs_modulus_gpa": 148.421, "mean_coordination": 5.811, "mean_bond_length_angstrom": 2.008, "formation_energy_ev_per_atom": -3.518, "bulk_modulus_gpa": 142.906, "shear_modulus_gpa": 55.928, "failures": [], "structure_from_the_learned_potential": {"cubic_cell_side_angstrom": 10.547, "positions_angstrom": {"Al": [[6.725, 7.849, 8.327], [1.367, 3.062, 9.874], [3.664, 0.995, 5.391], [2.996, 6.845, 2.852], [7.829, 8.856, 4.906], [0.617, 5.412, 1.381], [0.835, 0.934, 3.054], [4.936, 8.874, 6.185], [5.986, 0.3, 4.173], [9.237, 3.006, 0.956], [1.1, 6.218, 5.435], [2.945, 4.201, 4.631], [3.873, 4.749, 10.185], [7.331, 3.364, 4.682], [2.997, 2.916, 1.972], [5.442, 4.749, 2.55]], "Hf": [[8.983, 7.672, 10.35], [8.783, 2.456, 7.715], [6.678, 4.755, 9.605], [8.632, 6.523, 3.079], [9.576, 0.672, 5.216], [5.189, 2.95, 6.998], [3.012, 10.371, 8.37], [10.461, 4.03, 3.842], [6.425, 2.195, 1.349], [10.274, 8.233, 7.237], [0.591, 8.68, 3.619], [3.893, 6.051, 7.481], [0.758, 5.448, 8.458], [6.575, 0.121, 9.007], [7.929, 5.719, 6.539], [3.901, 10.479, 1.952], [5.985, 7.307, 1.089], [0.151, 0.219, 9.693], [2.896, 7.85, 10.37], [8.29, 10.267, 1.898], [1.615, 2.701, 6.916]], "O": [[10.431, 3.592, 7.979], [10.364, 10.261, 2.321], [0.142, 7.301, 9.215], [7.897, 0.092, 4.093], [2.098, 6.458, 1.343], [7.695, 7.078, 5.095], [8.589, 4.661, 4.584], [3.531, 8.357, 8.563], [6.068, 9.223, 4.873], [8.923, 0.737, 8.716], [7.748, 3.287, 0.021], [3.954, 3.894, 3.171], [2.237, 1.264, 2.158], [9.107, 8.465, 3.652], [2.577, 5.987, 4.325], [10.027, 6.094, 6.737], [4.941, 6.293, 10.208], [1.951, 6.336, 7.027], [10.292, 2.064, 3.816], [0.425, 4.636, 10.337], [9.004, 9.473, 6.16], [4.661, 0.336, 9.316], [7.673, 8.233, 1.735], [1.658, 1.477, 8.91], [4.097, 0.138, 3.879], [2.183, 3.906, 8.398], [8.023, 4.357, 8.133], [0.059, 6.189, 3.836], [6.267, 6.241, 7.831], [9.381, 9.587, 0.143], [5.458, 1.595, 5.376], [0.782, 8.019, 5.505], [4.412, 8.693, 0.977], [7.57, 6.241, 10.487], [8.274, 2.227, 5.719], [0.882, 10.459, 4.545], [8.439, 1.779, 1.98], [4.631, 6.417, 2.435], [2.539, 2.329, 4.95], [3.815, 4.369, 6.22], [9.955, 6.868, 1.407], [6.482, 4.216, 5.963], [3.601, 10.008, 6.375], [6.107, 0.227, 2.403], [3.494, 1.744, 7.165], [1.145, 4.286, 5.481], [4.481, 7.243, 6.125], [2.705, 5.989, 9.394], [7.123, 0.567, 0.271], [2.443, 8.561, 2.874], [0.026, 2.093, 0.183], [10.525, 1.522, 6.701], [5.411, 4.109, 0.786], [6.656, 1.977, 8.053], [2.022, 9.705, 10.361], [6.156, 9.249, 7.462], [6.502, 3.27, 3.137], [1.449, 3.986, 2.534], [6.902, 5.816, 2.436], [4.432, 1.778, 1.394], [8.45, 7.607, 8.067], [4.844, 4.194, 8.685], [0.795, 9.713, 8.038], [9.556, 4.433, 2.015], [6.81, 8.611, 9.888], [2.795, 3.516, 0.319]]}}, "structure_relaxed_by_dft": {"cubic_cell_side_angstrom": 10.523, "positions_angstrom": {"Al": [[6.704, 7.818, 8.312], [1.348, 3.064, 9.835], [3.646, 0.987, 5.373], [3.006, 6.844, 2.862], [7.81, 8.853, 4.903], [0.619, 5.408, 1.408], [0.816, 0.921, 3.032], [4.921, 8.84, 6.158], [5.968, 0.309, 4.155], [9.222, 3.01, 0.957], [1.087, 6.213, 5.425], [2.928, 4.192, 4.613], [3.85, 4.726, 10.145], [7.306, 3.359, 4.686], [2.989, 2.899, 1.962], [5.429, 4.725, 2.549]], "Hf": [[8.959, 7.644, 10.328], [8.769, 2.448, 7.721], [6.661, 4.735, 9.566], [8.596, 6.509, 3.091], [9.557, 0.667, 5.214], [5.167, 2.944, 6.975], [3.013, 10.346, 8.348], [10.427, 4.01, 3.851], [6.406, 2.186, 1.335], [10.262, 8.22, 7.207], [0.58, 8.628, 3.55], [3.878, 6.053, 7.467], [0.751, 5.444, 8.446], [6.588, 0.114, 8.971], [7.907, 5.72, 6.53], [3.877, 10.444, 1.935], [5.976, 7.278, 1.094], [0.173, 0.21, 9.707], [2.921, 7.814, 10.352], [8.256, 10.238, 1.886], [1.621, 2.698, 6.907]], "O": [[10.433, 3.558, 8.039], [10.362, 10.215, 2.263], [0.134, 7.294, 9.188], [7.877, 0.113, 4.092], [2.099, 6.456, 1.358], [7.685, 7.073, 5.074], [8.565, 4.658, 4.583], [3.536, 8.321, 8.529], [6.053, 9.206, 4.857], [8.907, 0.723, 8.705], [7.745, 3.271, 0.001], [3.945, 3.877, 3.161], [2.225, 1.259, 2.152], [9.073, 8.476, 3.645], [2.558, 5.976, 4.316], [10.018, 6.069, 6.711], [4.896, 6.293, 10.187], [1.935, 6.355, 7.014], [10.251, 2.052, 3.793], [0.422, 4.644, 10.334], [8.967, 9.459, 6.176], [4.667, 0.334, 9.282], [7.66, 8.2, 1.732], [1.666, 1.473, 8.894], [4.09, 0.15, 3.864], [2.2, 3.914, 8.377], [8.028, 4.363, 8.104], [0.059, 6.184, 3.815], [6.224, 6.214, 7.829], [9.344, 9.556, 0.126], [5.45, 1.592, 5.37], [0.758, 8.011, 5.463], [4.43, 8.677, 0.971], [7.541, 6.217, 10.46], [8.26, 2.238, 5.721], [0.844, 10.413, 4.509], [8.424, 1.767, 1.959], [4.628, 6.397, 2.445], [2.524, 2.327, 4.937], [3.789, 4.356, 6.205], [9.943, 6.876, 1.424], [6.45, 4.218, 5.953], [3.591, 9.976, 6.357], [6.099, 0.224, 2.39], [3.48, 1.725, 7.147], [1.131, 4.284, 5.482], [4.482, 7.204, 6.079], [2.682, 5.979, 9.376], [7.099, 0.556, 0.265], [2.473, 8.566, 2.86], [0.035, 2.09, 0.193], [10.497, 1.536, 6.691], [5.404, 4.103, 0.774], [6.645, 1.992, 8.047], [2.047, 9.686, 10.353], [6.138, 9.214, 7.439], [6.488, 3.247, 3.135], [1.446, 3.983, 2.54], [6.889, 5.784, 2.427], [4.416, 1.776, 1.382], [8.419, 7.54, 8.018], [4.828, 4.18, 8.66], [0.801, 9.695, 8.028], [9.53, 4.434, 2.024], [6.825, 8.586, 9.86], [2.776, 3.511, 0.318]]}}, "run_times": ["melt and quench on the learned potential PET-MAD-S 1.6 (with VASP's single points, to correct its pressure), 4 runs (98 to 103 atoms): 2,919 to 6,478 s each on 4 vCPUs (AMD EPYC, Intel Xeon).", "r²SCAN+rVV10 relaxation in VASP, 6 runs (98 to 103 atoms): 214 to 1,431 s each on 16 vCPUs (AMD EPYC, Intel Xeon).", "r²SCAN response to a field in VASP, 4 runs (98 to 103 atoms): 679 to 1,940 s each on 16 vCPUs (AMD EPYC).", "r²SCAN+rVV10 force constants in VASP, 4 runs (98 to 103 atoms): 515 to 835 s each on 16 vCPUs (AMD EPYC, Intel Xeon).", "r²SCAN+rVV10 elastic constants in VASP, 6 runs (98 to 103 atoms): 656 to 1,142 s each on 16 vCPUs (AMD EPYC, Intel Xeon).", "HSE06 levels in VASP, 4 runs (98 to 103 atoms): 139 to 243 s each on 16 vCPUs (AMD EPYC, Intel Xeon).", "r²SCAN optical spectrum in VASP, 4 runs (98 to 103 atoms): 424 to 606 s each on 16 vCPUs (AMD EPYC, Intel Xeon).", "melt and quench on the learned potential PET-MAD-S 1.6, 2 runs (103 atoms): 4,311 to 4,903 s each on 4 vCPUs (Intel Xeon)."]}